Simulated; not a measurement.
{"formula": "MgZnO2", "space_group": "R-3m", "property": "point defect", "of": {"defect": "Mg on Zn's site"}, "method": {"name": "DD-RSH-CAM supercell at one k-point, with the atoms held where r²SCAN left them after a search in PBEsol, and corrected for its size", "program": "VASP 6.6.1, with our DFT code for the band gap and the permittivities, and pydefect 0.10.1 for the correction", "known_error": "This sort of defect wasn't checked systematically, but donors' levels deeper than 0.1 eV were 0.4 eV from measured ones on average, and anion vacancies' 0.2 eV."}, "notes": ["Charges from +2 to −2 were calculated, in a supercell of 80 atoms whose images lie 9.9 Å apart. There, at one mean-value k-point, away from Γ, VASP relaxed 15 defect structures with PBEsol, and then, with r²SCAN, the best at each charge that the defect held. A relaxation stops, often at its first step in the second functional, once it is predicted to gain under 4 meV more in the first or 8 meV in the second, and that gain is counted. One that runs out of steps may have up to 50 meV left. The size correction (after Kumagai and Oba) uses a static permittivity of 14.0 to 16.5 by axis.", "An electron that might trap itself beside it wasn't sought. This Mg has no valence electron left to give once the defect's charge is 0, so at +2 the further holes are on the host's atoms. Only the nearest neighbours are listed, so longer bonds may be left out.", "In our tests on nine oxides of Zn, Cd or main-group metals, DD-RSH-CAM's gap was always wider than the measured one, by 0.7 eV on average. So this gap may be too wide, and levels may lie nearer one edge or both than is given.", "The remaining notes are on the crystal's structure and ground state.", "The gap in r²SCAN is typically 20 to 30% too narrow, by our tests."], "caution": "Some of these results are doubtful; see the notes after them.", "values": {"host_band_gap_eV": 6.05, "stable_charges": null, "transition_levels": [{"charges": "+2/0", "above_valence_band_eV": null, "below_conduction_band_eV": null}]}, "structure": {"cell": {"a": 3.001, "c": 14.626}, "sites": [["Mg", "3a", 0, 0, 0], ["Zn", "3b", 0, 0, 0.5], ["O", "6c", 0, 0, 0.2523]], "relaxed_in": "r²SCAN", "starting_structure": "a calculated one from the Alexandria database"}, "ground_state": {"method": "r²SCAN", "program": "our DFT code", "energy_above_hull_meV_per_atom": 50, "magnetic_order": "none"}, "notes_on_the_results": {"notes": ["VASP then ran DD-RSH-CAM on three of the defect's structures and on the perfect cell, with the atoms held. Those are the states that were stable in r²SCAN or might become so, and the hybrid hasn't tested any other charge. The valence-band top is the perfect cell's highest level, moved by r²SCAN's step from its k-point to the true top, and the gap of 6.0 eV is DD-RSH-CAM's by our DFT code. DD-RSH-CAM's share of exact exchange falls from 100% at short range to 27% at long range, which is the inverse of the crystal's electronic permittivity, and is half way between at 0.3 Å.", "The study in r²SCAN has these doubts. A hole traps itself beside it by 0.42 eV, and in the perfect crystal by 0.42 eV, so the defect hardly binds it, and the energy and levels at a charge of +1 aren't counted. The hybrid ran only on its structures, so a level beside a charge of +1 isn't settled here either.", "As the Fermi level rises through the gap, the defect's charge seems to go from +2 to 0. (+2/0) isn't settled, and came out 0.54 eV above the valence-band top and 5.51 eV below the conduction-band bottom. It takes more than one electron at once (negative U), and there the charge +1 lies 0.11 eV higher. No negative state was found to be stable in the gap.", "Counting from the valence-band top, the study from r²SCAN's energies, in HSE06's gap of 4.5 eV, has (+1/0) at 0.42 eV. That puts (+1/0) 4.04 eV below HSE06's conduction-band bottom. That study's energy at a charge of +1 isn't plain r²SCAN's, whose self-interaction tends to spread a carrier. The trapped hole's energy is taken from its orbital, as calculated in the same structure without that carrier. Not all of that study's levels are settled.", "At a charge of 0, it has 6 O at 2.12 Å, where Zn had 6 O at 2.14 Å. At a charge of +2, it has 6 O at 1.96 to 2.16 Å, where Zn had 6 O at 2.14 Å, and lies 0.3 Å off the site.", "At a charge of +2, DD-RSH-CAM leaves a force of 1.6 eV/Å, net of any in the perfect cell, on an atom, so that state might gain up to some tenths of an eV by relaxing. With self-interaction taken out, the study in r²SCAN traps a hole 0.42 eV from the valence-band top, at a charge of +1. Methods can differ by half an eV or more on such a carrier, even on one structure."]}, "run_times": {"this_property": ["Our DFT code, r²SCAN DFPT permittivity and Born charges with their ground state (4 atoms, 256 k-points, further k-points of its own for the field's response): 11 s on 4 vCPUs (AMD EPYC).", "Our DFT code, RPA@r²SCAN dielectric matrix at one q-point with its ground state (4 atoms, 16 k-points, 341 empty bands, 150 eV screening cutoff): 3 s on 4 vCPUs (AMD EPYC).", "Our DFT code, DD-RSH-CAM single point (4 atoms, 196 k-points): 8 s on 16 vCPUs (AMD EPYC).", "Our DFT code, DD-RSH-CAM's screened stand-in single point with band energies (4 atoms, 196 k-points, bands at 2 k-points): 15 s on 16 vCPUs (AMD EPYC).", "Our DFT code, r²SCAN single point (4 atoms, 256 k-points): 5 s on 4 vCPUs (AMD EPYC).", "Our DFT code, HSE06 single point with band energies (4 atoms, 196 k-points, bands at 2 k-points): 9 s on 16 vCPUs (AMD EPYC).", "Our DFT code, r²SCAN single point with band energies (4 atoms, 500 k-points, bands at 4 k-points): 3 s on 4 vCPUs (AMD EPYC).", "Our DFT code, r²SCAN DFPT Γ-point phonons, permittivity and Born charges with their ground state (4 atoms, 256 k-points, further k-points of its own for the field's response): 10 s on 4 vCPUs (AMD EPYC).", "pydefect, finite-size charge corrections, 18 runs: 2 to 4 s each on 4 vCPUs (Intel Xeon), summing to 41 s.", "Its runs, timed or not, include those on the perfect crystal, and the semilocal search for the defect's structures."]}}